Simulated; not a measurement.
{"formula": "SrGe7N10", "space_group": "Pc", "property": "relaxed structure and formation energy", "method": {"name": "r²SCAN", "program": "dft", "known_error": "On compounds other than oxides and halides in our tests, it missed measured formation enthalpies by 0.06 eV per atom and volumes by 1.6% on average. Its competing phases and elements may have used any of our builds. Put on one zero, their energies agreed within 0.13 meV per atom in nine of ten, but about one magnetic run in fifty ended in another state."}, "notes": ["A learned potential took the relaxation's first steps, and DFT finished it. No distortion of lower symmetry was looked for, except any that an order of spins or orbitals brings, so the crystal may be unstable against one.", "The hull is built from a list of measured and predicted phases of these elements, in the same method. Most of those were relaxed by a learned potential and then loosely by DFT, which in a few left the potential's cell as it was.", "A label such as Ge1 counts that element's sites, in the structure's order.", "The formation energy is relative to fcc Sr (ferromagnetic in r²SCAN, unlike the real metal; the moments lower that metal by about 8 meV per Sr atom), diamond Ge and N₂ molecules.", "Our list of phases has no other structure of this formula, so none was compared.", "The relaxed crystal is itself among the listed phases, one from the Materials Project.", "The gap in r²SCAN is typically 20 to 30% too narrow, by our tests."], "values": {"formation_energy_eV_per_atom": -0.258, "energy_above_hull_meV_per_atom": 35, "cohesive_energy_eV_per_atom": 4.53, "band_gap_eV": 2.78, "gap_is_direct": false, "least_direct_gap_eV": 2.91, "density_g_per_cm3": 4.88, "volume_Å3_per_atom": 13.93, "magnetic_order": "none", "dimensions_of_bonding": 3, "is_polar": true, "nearest_neighbours_Å": {"Ge–N": 1.77, "Sr–N": 2.58}, "neighbours": {"Sr": "6 N at 2.58 to 3.28 Å [1 more N at 3.53 Å]", "Ge1, Ge2, Ge3, Ge4, Ge5, Ge6 and Ge7": "4 N at 1.77 to 1.90 Å [GeN₄, with angles of 88 to 130°]", "N1 and N4": "3 Ge at 1.82 to 1.90 Å and 1 Sr at 2.83 to 2.87 Å", "N2": "2 Ge at 1.79 and 1.80 Å (137° apart) and 2 Sr at 2.82 and 3.07 Å", "N3, N5, N6 and N8": "3 Ge at 1.82 to 1.86 Å", "N7": "3 Ge (1 at 1.82, 1 at 1.88 and 1 at 1.90 Å) and 1 Sr at 3.28 Å", "N9": "2 Ge at 1.77 and 1.80 Å (131° apart) and 1 Sr at 2.58 Å", "N10": "3 Ge (1 at 1.84, 1 at 1.85 and 1 at 1.87 Å)"}, "shortest_distances_of_other_pairs_Å": {"Ge–Ge": 2.71, "Sr–Ge": 3.43}, "lowest_mixture_of_other_formulas": [{"formula": "SrGe6N8", "space_group": "Imm2", "share_of_atoms": 0.833, "formation_energy_eV_per_atom": -0.326, "structure_is_by_analogy": true}, {"formula": "Ge3N4", "space_group": "P6_3/m", "share_of_atoms": 0.13, "formation_energy_eV_per_atom": -0.164, "structure_is_from": "the Materials Project"}, {"formula": "N2", "space_group": "Pa-3", "share_of_atoms": 0.037, "formation_energy_eV_per_atom": -0.016, "structure_is_from": "the Materials Project"}], "energy_above_that_mixture_meV_per_atom": 35}, "structure": {"cell": {"a": 7.207, "b": 7.114, "c": 10.16, "beta": 105.74}, "sites": [["Sr", "2a", -0.0073, 0.0272, -0.0067], ["Ge", "2a", 0.0631, 0.3737, 0.3221], ["Ge", "2a", 0.2481, 0.3642, 0.641], ["Ge", "2a", 0.3714, 0.0293, 0.3081], ["Ge", "2a", 0.428, 0.3696, 0.9458], ["Ge", "2a", 0.5663, 0.0281, 0.6181], ["Ge", "2a", 0.6172, 0.3782, 0.2503], ["Ge", "2a", 0.8031, 0.3935, 0.5598], ["N", "2a", 0.0265, 0.3742, 0.5], ["N", "2a", 0.1455, 0.1422, 0.2944], ["N", "2a", 0.2057, 0.4131, 0.8093], ["N", "2a", 0.3424, 0.1262, 0.6546], ["N", "2a", 0.4147, 0.4602, 0.1108], ["N", "2a", 0.4614, 0.1162, 0.9627], ["N", "2a", 0.5993, 0.1253, 0.2735], ["N", "2a", 0.6286, 0.5, 0.9096], ["N", "2a", 0.7745, 0.1562, 0.6116], ["N", "2a", 0.8336, 0.4165, 0.1908]], "relaxed_in": "r²SCAN", "before_relaxation": {"source": "a calculated one from the Materials Project", "space_group": "Pc", "cell": {"a": 7.265, "b": 7.167, "c": 10.242, "beta": 105.47}, "sites": [["Sr", "2a", 0, 0.024, 0], ["Ge", "2a", 0.0631, 0.3725, 0.3221], ["Ge", "2a", 0.249, 0.3654, 0.6417], ["Ge", "2a", 0.3694, 0.0292, 0.3081], ["Ge", "2a", 0.4283, 0.37, 0.9458], ["Ge", "2a", 0.5651, 0.0281, 0.6174], ["Ge", "2a", 0.6173, 0.3781, 0.2505], ["Ge", "2a", 0.8026, 0.3932, 0.5597], ["N", "2a", 0.0278, 0.3724, 0.5012], ["N", "2a", 0.1419, 0.1399, 0.2927], ["N", "2a", 0.2068, 0.4147, 0.81], ["N", "2a", 0.3416, 0.1267, 0.6551], ["N", "2a", 0.4169, 0.4614, 0.1109], ["N", "2a", 0.4556, 0.1159, 0.9627], ["N", "2a", 0.597, 0.1252, 0.2725], ["N", "2a", 0.6305, 0.4984, 0.9096], ["N", "2a", 0.7727, 0.1545, 0.6082], ["N", "2a", 0.8342, 0.4165, 0.1913]]}}, "notes_on_the_results": {"notes": ["Through its 6 N, Sr shares edges with 4 Ge, and corners with 2 Sr (Sr–N–Sr 120°) and 7 Ge. Through its 4 N, each Ge shares edges with 0 to 1 Sr and 0 to 1 Ge, and corners with 0 to 3 Sr and 5 to 8 Ge (Ge–N–Ge 110 to 137°).", "No moments survive from a start with parallel spins.", "The band gap is indirect, from the zone-boundary point k = (0.5, 0.5, 0) to Γ. The least direct gap lies at Γ. Here k is in the reciprocal axes of the conventional cell."]}, "run_times": {"relaxation_and_ground_state": ["The learned potential PET-MAD, first guess at the structure, which DFT may not use (36 atoms): 29 s on 4 vCPUs (AMD EPYC).", "r²SCAN single point (36 atoms, 24 k-points, spin-polarised): 17 s on 16 vCPUs (AMD EPYC).", "r²SCAN single point (36 atoms, 80 k-points): 69 s on 4 vCPUs (AMD EPYC 9R45).", "r²SCAN relaxation (36 atoms, 24 k-points, 7 steps): 29 s on 16 vCPUs (Intel Xeon).", "r²SCAN single point with band energies (36 atoms, 24 k-points, bands at 56 k-points): 42 s on 16 vCPUs (Intel Xeon).", "r²SCAN single point with band energies (36 atoms, 24 k-points, bands at 20 k-points): 38 s on 4 vCPUs (AMD EPYC 9R45).", "Together these used 33 vCPU-minutes."]}}